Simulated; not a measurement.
{"formula": "Na4Cr3VSe8", "space_group": "R-3m", "property": "refractive index and optical absorption", "method": {"name": "r²SCAN by independent particles, moved to HSE06's gap, without excitons, local fields, phonons or spin–orbit coupling", "program": "dft", "known_error": "We have no test on magnets, and in our tests on 54 other crystals with direct gaps over 1.2 eV, it missed the refractive index measured below the gap by 3% on average."}, "notes": ["HSE06 can open a false gap in a magnetic chalcogenide, pnictide or intermetallic compound of V, Cr, Fe, Co or Ni that is really a metal, or make a real gap far too wide: in one of our tests three times the measured one.", "The onsets share the error of HSE06's gap. In our tests on 44 magnetic insulators of 3d metals, HSE06 missed the measured gap, mostly an edge of absorption, by 0.7 eV on average, and was usually too wide.", "The remaining notes are on the crystal's structure and ground state.", "r²SCAN can choose the wrong magnetic order, or give one to a crystal that really has none."], "caution": "Some of these results are doubtful; see the notes after them.", "structure": {"cell": {"a": 7.527, "c": 20.358}, "sites": [["Na", "3a", 0, 0, 0], ["Na", "9e", 0.5, 0, 0], ["Cr", "9d", 0.5, 0, 0.5], ["V", "3b", 0, 0, 0.5], ["Se", "6c", 0, 0, 0.234], ["Se", "18h", 0.1656, 0.8344, 0.0985]], "relaxed_in": "r²SCAN", "starting_structure": "a calculated one from the Alexandria database"}, "values": {"refractive_index_at_long_wavelengths": 2.82, "electronic_permittivity": 7.98, "refractive_index_at_589_nm": 2.97, "refractive_index_at_589_nm_by_polarisation": {"across c": 3.07, "along c": 2.78}, "birefringence_at_long_wavelengths": 0.49, "birefringence_at_589_nm": 0.345, "abbe_number": null, "onset_of_direct_absorption_at_1_per_μm_eV": 1.2, "onset_above_band_gap_eV": 0.01, "onset_of_direct_absorption_at_10_per_μm_eV": 1.73, "direct_absorption_at_589_nm_per_μm": 4.3, "efficiency_of_an_ideal_solar_cell_0.5_μm_thick_by_direct_absorption_percent": 32.7}, "ground_state": {"method": "r²SCAN", "program": "dft", "energy_above_hull_meV_per_atom": 2, "magnetic_order": "ferromagnetic", "kind_of_order_is_decided_in_this_method": false}, "notes_on_the_results": {"notes": ["Every transition is moved up by 0.81 eV, which makes the least direct gap 1.19 eV, as in HSE06. That is also its band gap. The calculated cell is nearly 4 copies of a smaller one, whose bands it folds together, so the least direct gap here may be an indirect gap of that smaller cell.", "The transition across r²SCAN's least direct gap, at Γ in this cell's folded zone, is weak: its Kane energy 2|p|²/m is 0.24 eV, as a mean over polarisations (0.36 across c and 0.00 along c). The first transition at that point whose mean Kane energy is 1 eV or more lies 1.86 eV higher.", "Some polarisation reaches 1 per μm at 1.19 eV, and at 1.53 eV all of them do, a spread of 0.34 eV. By axis, it is first reached at 1.19 eV across c and 1.53 eV along c.", "Up to 8 eV, the mean ε₂, smoothed by 0.1 eV, has peaks of 2.7 at 1.4 eV, 2.5 at 1.8 eV and 8.6 at 4.9 eV.", "Light of 589 nm lies above the direct gap, so the index there is the real part of a complex one, which we haven't tested and which can change fast with the wavelength. The mean index rises by 0.5009 from 656 to 486 nm, for an Abbe number of 3.9, which doesn't count, since the crystal absorbs at or near those wavelengths.", "The mean indices, the absorption, its onsets and the efficiency are from n and k averaged over the three principal polarisations, whose permittivities are the eigenvalues of the complex tensor. The electronic permittivity is the mean of those eigenvalues in the static limit, and so needn't be the mean index squared. At 589 nm the three polarisations have indices of 2.78, 3.02 and 3.13, and coefficients 4πk/λ of 4.6, 3.9 and 4.4 per μm. The calculated state has less symmetry than the space group, so the principal polarisations aren't those that the space group singles out, and this spectrum is that of one domain. A figure across c is from ε averaged over that plane. The onsets that are given for single polarisations are for linear ones, which needn't be these. Where the polarisations differ much, a real film or powder can be far from their mean, depending on its grains' size and orientation.", "Sunlight (AM1.5G) offers 40.3 mA/cm² above the band gap of 1.19 eV, of which a film 500 nm thick on a mirror, with no reflection at its front, absorbs 39.5. With only the radiative loss of a perfect absorber with that gap, a film's efficiency would be 32.7%. That is as uncertain as the absorption near the edge.", "The shift exceeds the gap that it corrects, so the strength of the absorption near the edge is uncertain. Where that absorption is strong, the index is uncertain too, even at long wavelengths. A first run for the spectrum, which isn't listed, settled in another electronic state. It was repeated with the program's search for lower states left on, as it is by default, and then reached the ground state's energy. The same happened to the run for the transitions at the least direct gap. In a magnet one shift for all transitions is crude, and those within an ion's own shell, which colour many such crystals, are missing.", "The order of its orbitals, or a slight distortion, splits polarisations that the given structure makes alike, so the spread of the onsets is unsure, and the birefringence may owe something to that order.", "The remaining notes are on the crystal's structure and ground state.", "Without a U, the gap in r²SCAN of a compound with moments on an open d shell can be several times too narrow."]}, "run_times": {"this_property": ["HSE06 single point with band energies (16 atoms, 3×3×3 k-mesh, bands at 8 k-points, spin-polarised): 4.9 min on 16 vCPUs (Intel Xeon).", "r²SCAN single point with independent-particle optics, 2 runs (16 atoms, 5×5×5 k-mesh, spin-polarised): 7.7 min (1 k-point for the optics, 40 empty bands) and 32 min (84 empty bands, k·p interpolation between the k-points) on 32 vCPUs (Intel Xeon).", "Together these used 23 vCPU-hours."]}}